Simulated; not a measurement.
{"fragment": "C2", "formula": "C2", "covered_by": "O*, 4 in the cell, or 3.9 a nm²", "face": "Ru(0001)", "about": "Part of a network of reactions for the thermal atomic layer deposition of Ru on itself. The slab was cut from the crystal at rev-vdW-DF2's lattice (a = 2.711, c = 4.276 Å), and is 6.4 Å thick, with its lowest 50% of atoms held. In rev-vdW-DF2's tests of this slab with Cl, CO and an adatom, a finer k-mesh than the energies' moved an energy of adsorption by up to 0.01 eV (0.5%), a wider cell (where the site was the same) by 0.01 eV (0.6%), and more held layers by 0.07 eV (3.3%), where the percentages are of those energies' mean size.", "method": "Plane-wave PAW DFT in our DFT code. rev-vdW-DF2 made the structures and vibrations, from starts that learned potentials proposed, and r²SCAN+rVV10, optB88-vdW and RPBE are single points on those structures. optB88-vdW is close kin to rev-vdW-DF2, so their agreement shows little. RPBE has no dispersion, so it binds large fragments too weakly, to the slab and to each other. A star marks what is adsorbed. Energies are electronic, with no zero-point energy unless they say so. PET-MAD ran with D3 dispersion. The slab is Ru64, with its lowest 32 atoms held, in a cell of 1.02 nm² by 20 Å, with a dipole correction. Its k-mesh is 2×2 shifted for structures and 3×3 shifted for energies, which are extrapolated from a Gaussian smearing of 0.2 eV. Each energy had a search for lower electronic states. rev-vdW-DF2's also tested for a magnet, and the other methods have spin only where it found one. In a bond or a structure the slab's atoms are marked (s) and the layer's (l), and z is from the slab's highest atom under the layer alone. Atoms count as bonded within 1.22 times the sum of their covalent radii plus 0.1 Å, and hollows of different stacking aren't told apart. Wavenumbers are with the slab held still, so by the reduced mass the stretch of a bond to one of its atoms is too low, by up to about half where that atom is much the lighter. The layer is held still too, so the stretch of a heavy atom's bond to one of its light atoms can be several times too low. The layer's copies are spectators, and whatever the equation names is added to them. Every structure has that same count, which stay whole on the slab but are arranged anew, and its energy is taken against the layer alone, as its own search arranged it, which needn't be the lowest way. What is added can squeeze the spectators into the rest of a small cell, which can cost more than on a wide face at this coverage. Only a metal atom that is added, bare or in a complex, may bond to spectators, and not if one of its ligands is their like. Any other bond to one counts as another species, and so as another step. Whether such a layer would form, or last at a process's temperature, isn't tested here.", "the_layer_alone_in_rev-vdW-DF2": {"copies_by_their_bonds": {"O to 3 Ru": 4}}, "known_errors": ["Against 9 binding energies of H, O and small molecules on Ru, Rh and Ir, derived from measurements, the mean absolute error was 0.33 eV (29% of the mean size) in rev-vdW-DF2, 0.49 (43%) in r²SCAN+rVV10, 0.33 (29%) in optB88-vdW and 0.29 (25%) in RPBE. In rev-vdW-DF2, all of them were too strong. RPBE's error is mostly that of NH₃ and two alkanes, which it binds too weakly or not at all. In rev-vdW-DF2, 7 differences between them of over 0.2 eV (0.61 on average) were 25% off, and 100% had the right sign. So rev-vdW-DF2 missed our pass mark (0.2 eV and 25%, with differences under 50% off and 85% right in sign). Trends between faces are barely tested. No measured case had a halogen, a precursor or a large ligand, or was on Mo or a compound.", "No measured case had B, Si, P, a bare cluster or a C–C scission, and the error in an energy of formation grows with each atom.", "That check is of clean faces. Among spectators only two values were checked, water's binding among O on Ru and CO's barrier to burning among O on Rh (with 0.44 of a layer, against the measured 0.5), and the mean absolute error was 0.18 eV (20% of the mean size) in rev-vdW-DF2, 0.33 (37%) in r²SCAN+rVV10, 0.18 (21%) in optB88-vdW and 0.27 (30%) in RPBE. These are too few for a pass.", "A lower arrangement may exist. A fragment that is no step's reactant has seldom had such a start.", "Of 161 random states and tops on covered faces, a search twice as long from another seed found one lower by over 0.1 eV for 29 (18%), by 1.12 eV at most, and only a higher one for 25. It found one for 1 of the 2 that had none.", "In 14 random cases with no spin in the narrower cells, VASP's r²SCAN+rVV10 gave the saddles' heights over their two ends within 0.008 eV of this program's on average (1.0% of their mean size), and 0.04 eV at worst."], "search": "The learned potential PET-MAD relaxed 56 starts, and then 32 changes to the lowest. Another learned potential relaxed the lowest again. DFT relaxed 3 of the proposed structures.", "reaction": "2 CH4(g) → C2* + 4 H2(g)", "its_energy_eV": {"covered": {"rev-vdW-DF2": 3.59, "r²SCAN+rVV10": 3.89, "optB88-vdW": 3.71, "RPBE": 4.27, "range": "0.68 eV, 18% of their mean size (0.30 eV without RPBE)", "signs": "agree"}, "clean": {"rev-vdW-DF2": 2.94, "r²SCAN+rVV10": 3.14, "optB88-vdW": 3.04, "RPBE": 3.6}}, "rise_from_the_clean_face_eV": {"rev-vdW-DF2": 0.65, "r²SCAN+rVV10": 0.75, "optB88-vdW": 0.67, "RPBE": 0.68, "range": "0.10 eV, 15% of their mean size (0.10 eV without RPBE)", "signs": "agree"}, "in_rev-vdW-DF2": {"bonded": "C to 3 Ru (×2)", "bonded_on_the_clean_face": "C to 3 Ru (×2)", "bonds_to_the_slab_Å": {"C1–Ru(s)": [2.06, 2.14, 2.14], "C2–Ru(s)": [2.03, 2.15, 2.15]}, "own_bonds_Å": {"C1–C2": 1.37}, "bader_charge_e": -0.93, "bader_charges_e": {"C1": -0.45, "C2": -0.48}, "work_function_eV": {"the_layer_alone": 5.46, "with_it": 5.73}, "wavenumbers_cm-1": "352 367 390 421 494 1262", "to_the_nearest_spectators_Å": ["C1–O(l) 4.18", "C1–O(l) 4.19", "C2–O(l) 4.84"], "structure_Å": "C1 0.00 0.00 1.34; C2 0.00 1.37 1.30; Ru(s) 0.00 -1.57 0.01; Ru(s) -1.51 0.64 -0.04; Ru(s) 1.52 0.63 -0.03; Ru(s) 0.00 2.96 0.04; O(l) -2.63 -3.25 1.16; O(l) 2.64 -3.24 1.16; O(l) 0.00 6.21 1.26"}, "run_times": ["a search for a fragment's layers with the learned potential PET-MAD (82 atoms): 707 s on 16 vCPUs (AMD EPYC).", "anneals by molecular dynamics, and relaxations with a learned potential, and not DFT (68 atoms): 100 s on one shared H100.", "relaxations with a learned potential, and not DFT, 2 runs (68 to 70 atoms): 1 s each on one shared H100.", "rev-vdW-DF2 relaxation of a slab in our DFT code, 7 runs (68 to 70 atoms): 27 to 136 s each on 16 vCPUs (AMD EPYC, Intel Xeon).", "rev-vdW-DF2 single point on a slab in our DFT code, with a search for lower electronic states, 4 runs (68 to 70 atoms): 25 to 410 s each on 16 vCPUs (AMD EPYC, Intel Xeon).", "a search for a fragment's poses with the learned potential PET-MAD (66 atoms): 89 s on 16 vCPUs (AMD EPYC).", "a search for a fragment's poses among spectators with the learned potential PET-MAD (70 atoms): 132 s on 16 vCPUs (AMD EPYC).", "r²SCAN+rVV10 single point on a slab in our DFT code, with a search for lower electronic states, 2 runs (68 to 70 atoms): 87 to 102 s each on 16 vCPUs (AMD EPYC).", "optB88-vdW single point on a slab in our DFT code, with a search for lower electronic states, 2 runs (68 to 70 atoms): 34 to 78 s each on 16 vCPUs (AMD EPYC, Intel Xeon).", "RPBE single point on a slab in our DFT code, with a search for lower electronic states, 2 runs (68 to 70 atoms): 34 to 77 s each on 16 vCPUs (AMD EPYC, Intel Xeon).", "rev-vdW-DF2 force constants of an adsorbate by finite differences in our DFT code (70 atoms): 276 s on 16 vCPUs (Intel Xeon)."]}